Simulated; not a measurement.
{"formula": "Sr2RhIrSi2", "space_group": "P-4m2", "property": "orbital make-up of the electronic states", "method": {"name": "r²SCAN+rVV10, with Löwdin's projections of the states", "program": "our DFT code", "known_error": "In our tests on 61 crystals, our DFT code and VASP agreed within 0.05 eV on a centre and 1 point on a share nine times in ten, but another choice of orbitals often changes a share by 10 to 60% of itself, and typically moves a centre by 0.1 eV, or by 0.3 for an early metal's d and 0.7 for a metal's p."}, "notes": ["Our DFT code projects the states on free atoms' orbitals, made orthogonal by Löwdin's method, and our own script averages over energy, so counts and shares are approximate.", "A shell's centre is the mean energy of the middle 80% of its filled states, over all its element's atoms, and its marks are the means around their 10% and 90% points. Its count includes its share of the bonds, so a formally empty shell has one too.", "Energies are from the Fermi level, and states are counted down to −12 eV, or −17 for Si 3p. A shell may have gaps between its marks, so its centre is a mean and needn't be a level. Weight in a distant band can pull a mark far out, and the centre too.", "Densities of states are of both spins, and are converged to about 5%, except beside narrow peaks and in dips. Those at the Fermi level are averaged over about 0.1 eV, so beside a steep edge they take in its tail.", "The rest of the states lies in shells that aren't named, such as most elements' outer s, or in no orbital, as between the atoms. Most metals' empty p shells aren't projected on, so their neighbours' counts and shares take in part of that weight.", "The empty d shell of Sr is projected on for the shares, and not for the counts.", "The d shell of Sr is wide enough to take in part of the neighbours' states, so its weight at the Fermi level can be too high.", "These states are calculated without spin–orbit coupling, which would split Ir 5d."], "structure": {"cell": {"a": 4.077, "c": 8.737}, "sites": [["Sr", "2g", 0, 0.5, 0.3072], ["Rh", "1a", 0, 0, 0], ["Ir", "1b", 0.5, 0.5, 0], ["Si", "2g", 0, 0.5, 0.8597]], "relaxed_in": "r²SCAN+rVV10", "starting_structure": "a calculated one from the Open Quantum Materials Database"}, "values": {"filled_shells": {"Rh 4d": {"electrons_per_atom": 8.5, "centre_eV": -3.28, "lower_mark_eV": -5.7, "upper_mark_eV": -1.5}, "Ir 5d": {"electrons_per_atom": 8.2, "centre_eV": -3.51, "lower_mark_eV": -5.9, "upper_mark_eV": -1.5}, "Si 3p": {"electrons_per_atom": 3.1, "centre_eV": -3.33, "lower_mark_eV": -5.6, "upper_mark_eV": -0.7}}, "states_at_the_fermi_level_per_eV_per_atom": 0.43, "mean_states_per_eV_per_atom_in_ranges_from_the_fermi_level": {"−1.5 to 0 eV": 0.47, "−0.3 to 0 eV": 0.66, "0 to 0.3 eV": 0.35, "0 to 1.5 eV": 0.54}, "shares_at_the_fermi_level_percent": {"Sr 4d": 45, "Si 3p": 18, "Ir 5d": 9, "Rh 4d": 9, "the rest": 18}, "states_at_the_fermi_level_per_eV_per_atom_of_its_element": {"Sr 4d": 0.59, "Rh 4d": 0.23, "Ir 5d": 0.24, "Si 3p": 0.24}}, "ground_state": {"method": "r²SCAN+rVV10", "program": "our DFT code", "energy_above_hull_meV_per_atom": 0, "magnetic_order": "none"}, "notes_on_the_results": {"notes": ["Within 1.5 eV of the Fermi level the density of states, per eV and atom and averaged over about 0.1 eV, is highest (0.89) at the upper end of that range. Within 1.5 eV of the Fermi level it is lowest (0.21) at −0.70 eV."]}, "run_times": {"this_property": ["Our DFT code, r²SCAN+rVV10 single point with density of states, 2 runs (6 atoms, 324 k-points, 2,048-point k-mesh for the density of states): 17 to 20 s each on 16 vCPUs (AMD EPYC).", "Of these, the runs added for the analysis of the shells (methods run: r²SCAN+rVV10) used 4.5 vCPU-minutes.", "Of these, the runs added for the analysis of the Fermi level (methods run: r²SCAN+rVV10) used 5.3 vCPU-minutes.", "A calculation may also rest on runs that weren't added for it."]}}